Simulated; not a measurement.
{"formula": "AcRhSbO6", "space_group": "P-31c", "property": "electric field gradients and quadrupole couplings", "method": {"name": "r²SCAN", "program": "dft", "known_error": "In our tests on 74 crystals, none a known magnet or with a U, 83 quadrupole couplings lay typically 10% from the measured ones, but small ones can be far off, and in four salts with nearly degenerate d orbitals Fe's Mössbauer splittings were mostly 1.6 to 3 times too large."}, "notes": ["The gradients are for atoms at rest. Vzz is the tensor's principal value of largest size. A coupling is the size of eQVzz/h, for the isotope's tabulated quadrupole moment Q (Stone, IAEA, INDC(NDS)-0833, 2021).", "Spin–orbit coupling is left out, which can move the gradients at and beside Sb. In our tests it moved some heavy elements' by next to nothing, and Bi's in Bi₂Se₃ by over half.", "We haven't compared a gradient at Ac with measurement, so the known error doesn't cover it.", "The remaining notes are on the crystal's structure and ground state.", "The magnetic orders were compared without spin–orbit coupling, which is strong on Rh, and can change which is lowest.", "r²SCAN can choose the wrong magnetic order, or give one to a crystal that really has none."], "caution": "The crystal's structure or ground state is in some doubt; see the notes after the results.", "values": {"sites": {"Rh": {"Vzz_1e21_V_per_m2": -19.4, "asymmetry": 0.17}, "Ac": {"Vzz_1e21_V_per_m2": -26.9, "asymmetry": 0.43}, "Sb": {"Vzz_1e21_V_per_m2": 7.6, "asymmetry": 0.16, "Vzz_axis": "at 75° to its shortest bond (to O)", "isotope": "121Sb", "quadrupole_coupling_size_MHz": 99.8, "highest_NQR_line_MHz": 29.8}, "O": {"Vzz_1e21_V_per_m2": -9.45, "asymmetry": 0.65, "isotope": "17O", "quadrupole_coupling_size_MHz": 5.85, "highest_NQR_line_MHz": 1.64}}}, "structure": {"cell": {"a": 5.271, "c": 10.798}, "sites": [["Rh", "2c", "1/3", "2/3", 0.25], ["Ac", "2b", 0, 0, 0], ["Sb", "2d", "2/3", "1/3", 0.25], ["O", "12i", -0.0002, 0.374, 0.1473]], "relaxed_in": "r²SCAN", "starting_structure": "a calculated one from the Alexandria database"}, "ground_state": {"method": "r²SCAN", "program": "dft", "energy_above_hull_meV_per_atom": 35, "magnetic_order": "ferromagnetic", "kind_of_order_is_decided_in_this_method": false}, "notes_on_the_results": {"notes": ["By Löwdin's projections, Sb's p orbital along the axis of Vzz holds 0.58 electrons, and the two across it 0.59 each on average. These counts move charge from anions to cations, so they compare only between sites with like neighbours, and to about 0.03 electron. In our tests an imbalance of under 0.2 electron followed the gradient poorly.", "The gradients are those of the magnetic state, whose order, uneven filling of the orbitals or slight distortion can give a site a gradient or an asymmetry that the structure's symmetry forbids. Where it makes a site's atoms differ, the largest is given. Vzz runs from −9.45 to +6.24 at O. An NQR line leaves out the hyperfine field of that order, which would split it.", "The remaining notes are on the crystal's structure and ground state.", "The magnetic order is undecided, since the lowest states are too close to rank with confidence.", "A distortion to a lower symmetry strains the crystal by up to 1.5% and shifts atoms by up to 0.05 Å, which is averaged out in the structure that is given.", "Without a U, the gap in r²SCAN of a compound with moments on an open d shell can be several times too narrow."]}, "run_times": {"this_property": ["r²SCAN single point with electric field gradients (18 atoms, 147 k-points, spin-polarised): 3.5 min on 4 vCPUs (Intel Xeon).", "r²SCAN single point (18 atoms, 147 k-points, spin-polarised): 2.5 min on 4 vCPUs (Intel Xeon).", "Together these used 24 vCPU-minutes."]}}